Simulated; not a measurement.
{"formula": "Sc2AgAl8", "space_group": "P4/mmm", "property": "relaxed structure and formation energy", "method": {"name": "r²SCAN", "program": "dft", "known_error": "On alloys and other crystals with few anions or none in our tests, it missed measured formation enthalpies by 0.05 eV per atom and volumes by 1.5% on average. Its competing phases and elements may have used any of our builds. Put on one zero, their energies agreed within 0.13 meV per atom in nine of ten, but about one magnetic run in fifty ended in another state."}, "notes": ["A learned potential took the relaxation's first steps, and DFT finished it. No distortion of lower symmetry was looked for, except any that an order of spins or orbitals brings, so the crystal may be unstable against one.", "The hull is built from a list of measured and predicted phases of these elements, in the same method. Most of those were relaxed by a learned potential and then loosely by DFT, which in a few left the potential's cell as it was.", "In our tests the cohesive energies of 22 transition metals missed by 0.4 eV per atom on average, and a compound carries its elements' errors in proportion.", "The states at the Fermi level are averaged over about 0.1 eV.", "A label such as Al1 counts that element's sites, in the structure's order.", "The formation energy is relative to hcp Sc (ferromagnetic in r²SCAN, unlike the real metal; the moments lower that metal by about 40 meV per Sc atom), fcc Ag and fcc Al.", "Our list of phases has no other structure of this formula, so none was compared."], "structure": {"cell": {"a": 4.185, "c": 11.005}, "sites": [["Sc", "2g", 0, 0, 0.3197], ["Ag", "1a", 0, 0, 0], ["Al", "2e", 0, 0.5, 0.5], ["Al", "2h", 0.5, 0.5, 0.3132], ["Al", "4i", 0, 0.5, 0.1393]], "relaxed_in": "r²SCAN", "before_relaxation": {"source": "a calculated one from the Alexandria database", "space_group": "P4/mmm", "cell": {"a": 4.168, "c": 11.287}, "sites": [["Sc", "2g", 0, 0, 0.3222], ["Ag", "1a", 0, 0, 0], ["Al", "2e", 0, 0.5, 0.5], ["Al", "2h", 0.5, 0.5, 0.3146], ["Al", "4i", 0, 0.5, 0.1416]]}}, "values": {"formation_energy_eV_per_atom": -0.297, "energy_above_hull_meV_per_atom": 61, "cohesive_energy_eV_per_atom": 3.9, "band_gap_eV": 0.0, "states_at_fermi_level_per_eV_per_atom": 0.36, "unenhanced_sommerfeld_coefficient_mJ_per_K2_per_mol_of_atoms": 0.86, "density_g_per_cm3": 3.56, "volume_Å3_per_atom": 17.52, "magnetic_order": "none", "dimensions_of_bonding": 3, "is_polar": false, "nearest_neighbours_Å": {"Ag–Al": 2.59, "Al–Al": 2.84, "Sc–Al": 2.88}, "neighbours": {"Sc": "12 Al (8 at 2.88 and 4 at 2.96 Å) [cuboctahedron]", "Ag": "8 Al at 2.59 Å [cube]", "Al1": "4 Sc at 2.88 Å and 8 Al (4 at 2.93 and 4 at 2.96 Å) [cuboctahedron]", "Al2": "8 Al (4 at 2.84 and 4 at 2.93 Å) and 4 Sc at 2.96 Å [cuboctahedron]", "Al3": "2 Ag at 2.59 Å, 7 Al (2 at 2.84, 4 at 2.96 and 1 at 3.07 Å) and 2 Sc at 2.88 Å"}, "shortest_distances_of_other_pairs_Å": {"Sc–Ag": 3.52, "Sc–Sc": 3.97}, "lowest_mixture_of_other_formulas": [{"formula": "ScAl3", "space_group": "Pm-3m", "share_of_atoms": 0.727, "formation_energy_eV_per_atom": -0.481, "structure_is_from": "the Materials Project"}, {"formula": "AgAl", "space_group": "Pmmn", "share_of_atoms": 0.182, "formation_energy_eV_per_atom": -0.043, "structure_is_from": "Alexandria"}, {"formula": "Al", "share_of_atoms": 0.091}], "energy_above_that_mixture_meV_per_atom": 61}, "notes_on_the_results": {"notes": ["No lower state came from starting with parallel or opposed spins."]}, "run_times": {"relaxation_and_ground_state": ["The learned potential PET-MAD, first guess at the structure, which DFT may not use (11 atoms): 17 s on 4 vCPUs (AMD EPYC).", "r²SCAN single point, 8 runs (11 atoms): from 5 s (200 k-points, light settings) to 15 s (196 k-points, spin-polarised, light settings) on 4 vCPUs (AMD EPYC), summing to 83 s.", "r²SCAN single point, 4 runs (22 atoms, spin-polarised, light settings): from 8 s to 12 s (both of those: 108 k-points) on 16 vCPUs (AMD EPYC), summing to 41 s.", "r²SCAN relaxation (11 atoms, 196 k-points, 5 steps): 10 s on 16 vCPUs (AMD EPYC).", "r²SCAN single point with band energies (11 atoms, 256 k-points, bands at 115 k-points): 7 s on 16 vCPUs (AMD EPYC).", "Together these used 22 vCPU-minutes."]}}